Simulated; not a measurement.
{"property": "formation energy and charge levels of a defect in a 2D semiconductor or insulator", "host": "monolayer ZrSe₂ (1T)", "formula": "ZrSe2", "defect": "C on a site of Se", "symbol": "C_Se", "series": ["Atoms on a site of Se, in monolayer ZrSe₂, with what is put in changing", "Monolayers with C on the site of an anion, with the host changing"], "method": "Plane-wave PAW DFT in our DFT code, on a free-standing monolayer that repeats only in its plane, with no symmetry and no vibrations. r²SCAN+rVV10 made 86 rough relaxations in a cell of 36 sites at one k-point, from different sites, remade bonds, random moves and net spins, and from the lowest neutral shapes among 120 relaxations in the learned potential PET-MAD and in another. r²SCAN+rVV10 relaxed the lowest few at each charge in the main cell of 108 sites at Γ, and HSE06, which has no dispersion here, relaxed the lowest few of those, and each charge's shape at the next. r²SCAN+rVV10 also tried HSE06's lowest. rev-vdW-DF2 relaxed only r²SCAN+rVV10's lowest, or failing that HSE06's. Each of these three functionals has its own lattice, which is held. Forces were brought under 0.025 eV/Å. The charges from −2 to +2 were tried. The screened hybrid is a single point on HSE06's structure. It is r²SCAN with a share of exact exchange that follows the sheet's calculated screening, from 7% at short range to 100% at long range. Spin–orbit coupling is only in the values that name it, which are single points with any moment along the normal. Each listed charge's lowest state in the main cell was tested by our DFT code's search for lower electronic states. A charged cell is corrected to a lone defect by our own form of the dielectric-slab correction (after Komsa and others, Phys. Rev. X 4, 031044), with r²SCAN+rVV10's static polarisabilities and the far atoms' potentials.", "lab_check_and_known_error": "This kind missed its lab check for levels, sites and ionisation energies, and passed it for the type of doping. The levels were measured by tunnelling in Mo and W dichalcogenides on substrates, while these sheets are free, and are themselves uncertain by 0.1 to 0.35 eV. With spin–orbit shifts added, HSE06's one-electron levels missed 21 measured depths by 0.30 eV on average (14% of the gap, against a mark of 10%), mostly by being shallower, and ordered 87% of clearly different pairs rightly. Its charge transition levels missed 12 by 0.29 eV (15%), the screened hybrid's by 0.27 (14%), and both ordered only 55% rightly. HSE06 had the measured type of doping in 24 of 26 cases, and the site, shape or spin in 10 of 14, some of them measured on thicker crystals, and two hosts' ionisation energies missed by 3% on average. Before doubtful measurements were set aside those were 25 of 29, 10 of 15 and, for three hosts, 6%. No formation energy was checked against a measurement. In r²SCAN+rVV10, and mostly in Mo and W dichalcogenides, a cell about twice as large moved formation energies and levels by 0.02 eV on average (under 1% of the mean energy or gap), though a shallow carrier's can move by 0.2. In that functional VASP repeated 49 formation energies to 0.02 eV on average (0.7% of their mean size), and 99 levels to under 0.01 eV (0.3% of the gap). In 59 cases from across this kind, a search with three times the starts found an HSE06 state that was over 0.1 eV lower (4% of a typical gap) at 10 of 195 charges, by up to 0.85 eV, though at none in a Mo or W dichalcogenide.", "definitions": "A defect counts as named while its guests stay near their sites and no other atom leaves its own by most of a bond. Other defects of the same atoms, such as swaps, weren't searched in full. Charge transition levels are thermodynamic, between the lowest shapes and spins found at each charge, and include the weakly screened energy of charging a sheet in vacuum. Of the band gaps, only the screened hybrid's and G₀W₀'s have that energy too, so a level just beyond another method's edge (a negative depth) can be inside a free sheet's gap. The screened hybrid's depths can be a few tenths of an eV too large, as its gap is mostly wider than G₀W₀'s and lacks spin–orbit coupling. A substrate or a dielectric would narrow the gap, and make donors and acceptors shallower. A carrier spreads over the cell if its mean weight on the outer half of the atoms is over 60% of that on all. A charge that is only such a carrier isn't counted, and a method that doesn't hold a charge has no value for its levels. A defect that is positive at mid-gap acts as a donor, and one that is negative as an acceptor, while a neutral one may still be a deep trap. There two charges are given where a level lies within 0.1 eV, and a neutral defect's spread carrier counts as given up. The screening length is 2π times the in-plane polarisability. One-electron levels are Kohn–Sham eigenvalues above that method's valence band, aligned by the far atoms with no charge correction. They're among the ten bands on either side of the last filled one, less those that spread over the cell. Without spin or spin–orbit coupling each holds two electrons. HSE06's solid reservoirs have r²SCAN+rVV10's cells, which are scaled to its own minimum unless they hold layers, chains or molecules. In a limit that is rich in one of the host's elements, the monolayer sets the other's, and no further compound is considered. A method in which the monolayer is unstable against its elements has no such limits. Heights count from the bent sheet, and nearest atoms are in Å from the defect's middle, with z along the normal. Moments are Hirshfeld's. A small v is a vacancy.", "notes": ["C_Se(0) is counted, in r²SCAN+rVV10 and the runs that start from it, with a net spin of 2 μB (but nearer 0 with spin–orbit coupling, where it's free) and another shape. There: One C lies 0.80 Å inwards from a site of Se, with 3 Zr at 2.08 Å. Of the host's atoms, these have drawn together: Zr–Zr from 3.79 to 3.37 Å (×3)."], "host_values": {"lattice_constants_Å": {"HSE06": [3.792], "r²SCAN+rVV10": [3.793], "rev-vdW-DF2": [3.777]}, "bonds_in_HSE06_Å": {"Zr–Se": [2.69]}, "band_gap_eV": {"HSE06": 1.21, "screened hybrid": 1.82, "r²SCAN+rVV10": 0.84, "rev-vdW-DF2": 0.46, "r²SCAN+rVV10 with spin–orbit coupling": 0.69, "G₀W₀ from r²SCAN, on HSE06's structure": 1.74}, "valence_band_from_the_vacuum_eV": {"HSE06": -6.18, "screened hybrid": -6.5, "r²SCAN+rVV10": -5.99, "rev-vdW-DF2": -5.76, "r²SCAN+rVV10 with spin–orbit coupling": -5.83}, "static_screening_length_in_r²SCAN+rVV10_Å": 169.1, "carriers_trapped_by_the_perfect_sheet": {"about": "In the same cells and methods, the sheet with no defect was searched for a pair of holes or of electrons that traps itself, from joined atoms and broken bonds, and in HSE06 for a single carrier, from a few distortions. A positive depth means that they are lower trapped than in the band, and a negative one that the state is metastable. No barrier to trapping was calculated, and none of this was checked against a measurement.", "states": [{"carriers": "two holes", "structure_in_HSE06": "Of the host's atoms, these have drawn together: Se–Se from 3.79 to 2.39 Å. Of the host's atoms, these have drawn apart: Se–Zr from 2.69 to 3.69 Å (×2). The sheet bends by 0.3 Å across the cell.", "transition": "(+2/0)", "above_the_valence_band_eV": {"HSE06": -0.48, "screened hybrid": -0.25, "r²SCAN+rVV10": -0.73}}]}, "formation_energy_eV_per_formula_unit": {"HSE06": -4.71, "r²SCAN+rVV10": -4.49, "rev-vdW-DF2": -3.9}}, "formation_energy_when_neutral_eV": {"caution": "Some of these results are doubtful; see the notes after them.", "from graphite and solid Se (P3_121)": {"HSE06": 4.58, "r²SCAN+rVV10": 4.53, "rev-vdW-DF2": 3.74}, "on the two limits": "They are lower bounds, since a guest's own compounds with the host's elements may form first, which can raise them by several eV.", "Zr-rich, with C from graphite": {"HSE06": 2.23, "r²SCAN+rVV10": 2.29, "rev-vdW-DF2": 1.8}, "Se-rich, with C from graphite": {"HSE06": 4.58, "r²SCAN+rVV10": 4.53, "rev-vdW-DF2": 3.74}, "notes_on_the_results": {"caution": ["The defect overlaps its images, so this value depends on the cell's size. In r²SCAN+rVV10 it moves by +0.51 eV from Γ to the zone's boundary. In r²SCAN+rVV10 and rev-vdW-DF2 a carrier spreads over the cell, unlike in HSE06. At the charge 0, r²SCAN+rVV10 has another shape or spin than HSE06, and rev-vdW-DF2 starts from that."]}}, "charge_with_the_Fermi_level_at_mid_gap": {"HSE06": "0 or -2", "screened hybrid": "-2", "r²SCAN+rVV10": "-1 or -2", "rev-vdW-DF2": "-1"}, "charges_stable_within_the_gap": {"HSE06": [2, 0, -2], "screened hybrid": [2, 0, -2]}, "charge_transition_levels": [{"transition": "(+2/+1)", "from_the_vacuum_eV": {"HSE06": -5.88, "screened hybrid": -6.01, "r²SCAN+rVV10": -6.01, "r²SCAN+rVV10 with spin–orbit coupling": -6.01}, "above_the_valence_band_eV": {"HSE06": 0.3, "screened hybrid": 0.49, "r²SCAN+rVV10": -0.02, "r²SCAN+rVV10 with spin–orbit coupling": -0.18}, "below_the_conduction_band_eV": {"HSE06": 0.9, "screened hybrid": 1.33, "r²SCAN+rVV10": 0.86, "r²SCAN+rVV10 with spin–orbit coupling": 0.87}, "notes_on_the_results": {"caution": ["In HSE06 the charge +1 is never the lowest (negative U)."]}}, {"transition": "(+1/0)", "caution": "Some of these results are doubtful; see the notes after them.", "from_the_vacuum_eV": {"HSE06": -6.08, "screened hybrid": -6.07, "r²SCAN+rVV10": -6.1, "r²SCAN+rVV10 with spin–orbit coupling": -6.36}, "above_the_valence_band_eV": {"HSE06": 0.1, "screened hybrid": 0.42, "r²SCAN+rVV10": -0.11, "r²SCAN+rVV10 with spin–orbit coupling": -0.53}, "below_the_conduction_band_eV": {"HSE06": 1.1, "screened hybrid": 1.4, "r²SCAN+rVV10": 0.95, "r²SCAN+rVV10 with spin–orbit coupling": 1.22}, "notes_on_the_results": {"caution": ["The defect overlaps its images, so this value depends on the cell's size. In r²SCAN+rVV10 it moves by +0.37 eV from Γ to the zone's boundary. In r²SCAN+rVV10 and r²SCAN+rVV10 with spin–orbit coupling a carrier spreads over the cell, unlike in HSE06. At the charge 0, r²SCAN+rVV10 has another shape or spin than HSE06, and rev-vdW-DF2 starts from that. In HSE06 the charge +1 is never the lowest (negative U)."]}}, {"transition": "(0/-1)", "caution": "Some of these results are doubtful; see the notes after them.", "from_the_vacuum_eV": {"HSE06": -5.56, "screened hybrid": -5.74, "r²SCAN+rVV10": -5.82, "rev-vdW-DF2": -5.6, "r²SCAN+rVV10 with spin–orbit coupling": -5.68}, "above_the_valence_band_eV": {"HSE06": 0.62, "screened hybrid": 0.75, "r²SCAN+rVV10": 0.17, "rev-vdW-DF2": 0.16, "r²SCAN+rVV10 with spin–orbit coupling": 0.15}, "below_the_conduction_band_eV": {"HSE06": 0.59, "screened hybrid": 1.07, "r²SCAN+rVV10": 0.67, "rev-vdW-DF2": 0.3, "r²SCAN+rVV10 with spin–orbit coupling": 0.54}, "notes_on_the_results": {"caution": ["A carrier spreads over the cell at one of the two charges, so this value depends on the cell's size. In r²SCAN+rVV10 it moves by -0.22 eV from Γ to the zone's boundary. At the charge 0, r²SCAN+rVV10 has another shape or spin than HSE06, and rev-vdW-DF2 starts from that. In HSE06 the charge -1 is never the lowest (negative U)."]}}, {"transition": "(-1/-2)", "caution": "Some of these results are doubtful; see the notes after them.", "from_the_vacuum_eV": {"HSE06": -5.75, "screened hybrid": -5.76, "r²SCAN+rVV10": -5.58, "rev-vdW-DF2": -5.35, "r²SCAN+rVV10 with spin–orbit coupling": -5.44}, "above_the_valence_band_eV": {"HSE06": 0.43, "screened hybrid": 0.74, "r²SCAN+rVV10": 0.4, "rev-vdW-DF2": 0.41, "r²SCAN+rVV10 with spin–orbit coupling": 0.4}, "below_the_conduction_band_eV": {"HSE06": 0.78, "screened hybrid": 1.08, "r²SCAN+rVV10": 0.44, "rev-vdW-DF2": 0.05, "r²SCAN+rVV10 with spin–orbit coupling": 0.29}, "notes_on_the_results": {"caution": ["A carrier spreads over the cell, so this is a shallow, band-like level whose depth is mostly set by the cell's size, above all in the screened hybrid. In r²SCAN+rVV10 it moves by -0.20 eV from Γ to the zone's boundary. In HSE06 the charge -1 is never the lowest (negative U)."]}}, {"transition": "(+2/0)", "caution": "Some of these results are doubtful; see the notes after them.", "from_the_vacuum_eV": {"HSE06": -5.98, "screened hybrid": -6.04, "r²SCAN+rVV10": -6.05, "rev-vdW-DF2": -6.19, "r²SCAN+rVV10 with spin–orbit coupling": -6.19}, "above_the_valence_band_eV": {"HSE06": 0.2, "screened hybrid": 0.46, "r²SCAN+rVV10": -0.07, "rev-vdW-DF2": -0.43, "r²SCAN+rVV10 with spin–orbit coupling": -0.35}, "below_the_conduction_band_eV": {"HSE06": 1.0, "screened hybrid": 1.37, "r²SCAN+rVV10": 0.91, "rev-vdW-DF2": 0.89, "r²SCAN+rVV10 with spin–orbit coupling": 1.04}, "notes_on_the_results": {"caution": ["The defect overlaps its images, so this value depends on the cell's size. In r²SCAN+rVV10 it moves by +0.17 eV from Γ to the zone's boundary. In r²SCAN+rVV10, rev-vdW-DF2 and r²SCAN+rVV10 with spin–orbit coupling a carrier spreads over the cell, unlike in HSE06. At the charge 0, r²SCAN+rVV10 has another shape or spin than HSE06, and rev-vdW-DF2 starts from that."]}}, {"transition": "(0/-2)", "caution": "Some of these results are doubtful; see the notes after them.", "from_the_vacuum_eV": {"HSE06": -5.66, "screened hybrid": -5.75, "r²SCAN+rVV10": -5.7, "rev-vdW-DF2": -5.48, "r²SCAN+rVV10 with spin–orbit coupling": -5.56}, "above_the_valence_band_eV": {"HSE06": 0.52, "screened hybrid": 0.75, "r²SCAN+rVV10": 0.29, "rev-vdW-DF2": 0.28, "r²SCAN+rVV10 with spin–orbit coupling": 0.27}, "below_the_conduction_band_eV": {"HSE06": 0.68, "screened hybrid": 1.08, "r²SCAN+rVV10": 0.55, "rev-vdW-DF2": 0.17, "r²SCAN+rVV10 with spin–orbit coupling": 0.42}, "notes_on_the_results": {"caution": ["The defect overlaps its images, so this value depends on the cell's size. In r²SCAN+rVV10 it moves by -0.21 eV from Γ to the zone's boundary. In r²SCAN+rVV10, rev-vdW-DF2 and r²SCAN+rVV10 with spin–orbit coupling a carrier spreads over the cell, unlike in HSE06. At the charge 0, r²SCAN+rVV10 has another shape or spin than HSE06, and rev-vdW-DF2 starts from that."]}}], "agreement_of_the_methods": "HSE06, r²SCAN+rVV10 and rev-vdW-DF2 agree on the sign of the formation energy from the elements, and span 0.84 eV, or 18% of the largest. HSE06, screened hybrid, r²SCAN+rVV10 and rev-vdW-DF2 disagree on its charge at mid-gap, though a level lies close to there. From the vacuum, the 3 functionals' (+2/+1) levels span 0.13 eV, or 11% of HSE06's gap. From the vacuum, the 3 functionals' (+1/0) levels span 0.03 eV, or 2% of HSE06's gap. From the vacuum, the 4 functionals' (0/-1) levels span 0.26 eV, or 22% of HSE06's gap. From the vacuum, the 4 functionals' (-1/-2) levels span 0.41 eV, or 34% of HSE06's gap. From the vacuum, the 4 functionals' (+2/0) levels span 0.21 eV, or 17% of HSE06's gap. From the vacuum, the 4 functionals' (0/-2) levels span 0.27 eV, or 22% of HSE06's gap.", "states": [{"charge": 2, "method": "HSE06", "net_spin_μB": 0, "structure": "One C lies 1.97 Å inwards and 0.49 Å sideways from a site of Se, with 2 Se at 2.05 Å and 3 Zr at 2.18 and 2.51 (×2) Å. The sheet bends by 0.3 Å across the cell.", "Bader_charges_e": ["C -1.18"], "one_electron_levels_in_the_gap_eV": {"HSE06": [], "r²SCAN+rVV10 with spin–orbit coupling": []}, "charge_correction_eV": 1.63, "nearest_atoms": ["C 0.21 0.12 -0.44", "Se -0.02 1.82 -1.56", "Se 1.58 -0.93 -1.56", "Zr 1.97 1.14 0.33", "Zr -0.38 -2.32 -0.38", "Zr -2.20 0.84 -0.38", "Se -2.34 -1.35 -1.92", "Se -2.09 2.89 1.42", "Se 1.46 -3.24 1.42", "Se -2.10 -3.29 1.36", "Se -3.90 -0.17 1.36", "Se 1.68 3.25 1.80", "Se 3.66 -0.16 1.80", "Se 3.66 2.11 -1.37"], "next_states_found": [{"higher_by_eV": {"HSE06": 0.29}, "net_spin_μB": 0, "structure": "One C lies 1.67 Å inwards and 1.28 Å sideways from a site of Se, with 1 Se at 1.86 Å and 2 Zr at 2.20 Å. From it, that site's other neighbours are 1 Zr at 3.79 Å. The sheet bends by 0.2 Å across the cell."}]}, {"charge": 1, "method": "HSE06", "net_spin_μB": 1, "structure": "One C lies 1.60 Å inwards and 0.51 Å sideways from a site of Se, with 1 Se at 1.96 Å and 3 Zr at 2.22 (×2) and 2.51 Å. The sheet bends by 0.2 Å across the cell.", "largest_moments_μB": ["C 0.43", "Se 0.14", "Zr 0.08"], "Bader_charges_e": ["C -1.24"], "one_electron_levels_in_the_gap_eV": {"HSE06": ["0.80: down, empty, 38% on Zr, 35% on Se, 27% on C"], "r²SCAN+rVV10 with spin–orbit coupling": ["0.28: empty"]}, "charge_correction_eV": 0.41, "nearest_atoms": ["C 0.22 -0.13 -0.14", "Se 1.44 -0.83 -1.50", "Zr -0.41 -2.26 -0.11", "Zr 1.75 1.49 -0.12", "Zr -1.94 1.12 -0.40", "Se -2.25 -1.15 -1.81", "Se -0.13 2.52 -1.81", "Se -2.02 3.22 1.34", "Se -3.80 0.14 1.34", "Se 3.45 0.23 1.54", "Se 1.53 -3.11 1.54", "Se 1.65 3.50 1.52", "Se -2.21 -3.17 1.52", "Zr 3.60 -2.08 0.16"], "next_states_found": [{"higher_by_eV": {"HSE06": 0.45}, "net_spin_μB": 1, "structure": "One C lies 1.97 Å inwards and 0.49 Å sideways from a site of Se, with 2 Se at 2.06 Å and 3 Zr at 2.17 and 2.50 (×2) Å. The sheet bends by 0.3 Å across the cell."}]}, {"charge": 0, "method": "HSE06", "net_spin_μB": 0, "structure": "One C lies 1.55 Å inwards and 0.43 Å sideways from a site of Se, with 1 Se at 2.03 Å and 3 Zr at 2.18 (×2) and 2.24 Å. The sheet bends by 0.2 Å across the cell.", "Bader_charges_e": ["C -1.45"], "one_electron_levels_in_the_gap_eV": {"HSE06": [], "r²SCAN+rVV10 with spin–orbit coupling": []}, "nearest_atoms": ["C -0.18 -0.11 -0.07", "Se -1.44 -0.83 -1.50", "Zr 0.37 -2.21 -0.05", "Zr -1.73 1.42 -0.05", "Zr 1.74 1.00 -0.38", "Se 2.23 -1.22 -1.82", "Se 0.06 2.54 -1.82", "Se 2.00 3.20 1.32", "Se 3.77 0.13 1.32", "Se -3.52 0.19 1.56", "Se -1.60 -3.15 1.56", "Se -1.67 3.48 1.56", "Se 2.18 -3.18 1.56", "Zr -3.59 -2.07 0.12"], "next_states_found": [{"higher_by_eV": {"HSE06": 0.42}, "net_spin_μB": 2, "structure": "One C lies 0.81 Å inwards from a site of Se, with 3 Zr at 2.07 Å. Of the host's atoms, these have drawn together: Zr–Zr from 3.79 to 3.36 Å (×3)."}]}, {"charge": -1, "method": "HSE06", "net_spin_μB": 1, "structure": "One C lies 0.81 Å inwards from a site of Se, with 3 Zr at 2.07 Å. Of the host's atoms, these have drawn together: Zr–Zr from 3.79 to 3.35 Å (×3).", "Bader_charges_e": ["C -1.66"], "holes_spread_over_the_cell": 1, "one_electron_levels_in_the_gap_eV": {"HSE06": [], "r²SCAN+rVV10 with spin–orbit coupling": []}, "charge_correction_eV": 0.45, "nearest_atoms": ["C 0.00 0.00 0.69", "Zr 0.00 -1.94 -0.03", "Zr 1.68 0.97 -0.04", "Zr -1.68 0.97 -0.04", "Se 1.98 -1.15 -1.70", "Se 0.00 2.28 -1.71", "Se -1.98 -1.15 -1.71", "Se 1.88 -3.25 1.51", "Se 3.75 0.00 1.51", "Se -3.75 0.00 1.51", "Se -1.88 -3.25 1.51", "Se -1.88 3.26 1.51", "Se 1.88 3.26 1.51"], "next_states_found": [{"higher_by_eV": {"HSE06": 0.21}, "net_spin_μB": 1, "structure": "One C lies 0.83 Å inwards from a site of Se, with 3 Zr at 2.15 Å."}]}, {"charge": -2, "method": "HSE06", "net_spin_μB": 0, "structure": "One C lies 0.81 Å inwards from a site of Se, with 3 Zr at 2.07 Å. Of the host's atoms, these have drawn together: Zr–Zr from 3.79 to 3.35 Å (×3).", "Bader_charges_e": ["C -1.67"], "one_electron_levels_in_the_gap_eV": {"HSE06": [], "r²SCAN+rVV10 with spin–orbit coupling": []}, "charge_correction_eV": 1.66, "nearest_atoms": ["C 0.00 0.00 0.68", "Zr 0.00 -1.93 -0.05", "Zr 1.68 0.97 -0.05", "Zr -1.68 0.97 -0.05", "Se 0.00 2.28 -1.72", "Se -1.98 -1.14 -1.72", "Se 1.98 -1.14 -1.72", "Se -3.75 0.00 1.50", "Se -1.88 3.25 1.50", "Se 1.88 -3.25 1.50", "Se 3.75 0.00 1.50", "Se -1.88 -3.25 1.50", "Se 1.88 3.25 1.50"]}], "lowest_neutral_shapes_of_the_search": [{"method": "r²SCAN+rVV10, roughly, in the small cell", "above_the_lowest_eV": 0.0, "net_spin_μB": 0, "structure": "One C lies 1.52 Å inwards and 0.45 Å sideways from a site of Se, with 1 Se at 2.05 Å and 3 Zr at 2.18 (×2) and 2.25 Å."}, {"method": "r²SCAN+rVV10, roughly, in the small cell", "above_the_lowest_eV": 0.62, "net_spin_μB": 0, "structure": "One Se lies 0.11 Å beyond the sheet's outer plane of atoms, bridging two atoms, with 3 Zr at 2.62, 2.68 and 3.05 Å. One C lies 1.58 Å inwards and 0.53 Å sideways from a site of Se, with 1 Se at 2.02 Å and 3 Zr at 2.12, 2.17 and 2.24 Å. A site of Se is empty, and around it Zr–Zr is 3.88, 4.18 and 4.48 Å, against 3.79 Å in the perfect sheet. Those two sites are 3.79 Å apart, in one plane of atoms. Of the host's atoms, these have drawn together: Zr–Zr from 3.79 to 3.34 Å. The sheet bends by 0.1 Å across the cell."}, {"method": "r²SCAN+rVV10, roughly, in the small cell", "above_the_lowest_eV": 0.62, "net_spin_μB": 2, "structure": "One C lies 0.83 Å inwards from a site of Se, with 3 Zr at 2.14 Å."}], "run_times": ["r²SCAN+rVV10 single point in our DFT code (36 atoms): 15 s on 4 vCPUs (AMD EPYC).", "r²SCAN+rVV10 rough relaxations of the search, up to eight in turn, in our DFT code, 17 runs (36 atoms): 69 to 1,259 s each on 4 vCPUs (AMD EPYC, Intel Xeon).", "relaxations with a learned potential, and not DFT (36 atoms): 6 s on one shared H100.", "relaxations with the learned potential PET-MAD, and not DFT (36 atoms): 79 s on 16 vCPUs (AMD EPYC).", "r²SCAN+rVV10 single point in our DFT code, 7 runs (108 atoms): 42 to 116 s each on 16 vCPUs (AMD EPYC, Intel Xeon).", "r²SCAN+rVV10 relaxation in our DFT code, 9 runs (108 atoms): 111 to 569 s each on 16 vCPUs (AMD EPYC, Intel Xeon).", "HSE06 single point in our DFT code (108 atoms): 16 s on one H200.", "HSE06 relaxation in our DFT code, 14 runs (108 atoms): 13 to 29 s each on one H200.", "HSE06 search for a lower electronic state in our DFT code, 5 runs (108 atoms): 32 to 64 s each on one H200.", "r²SCAN+rVV10 search for a lower electronic state in our DFT code, 6 runs (108 atoms): 186 to 686 s each on 16 vCPUs (AMD EPYC, Intel Xeon).", "screened hybrid single point in our DFT code (108 atoms): 32 s on one H200.", "screened hybrid single point with a search for a lower electronic state in our DFT code, 5 runs (108 atoms): 47 to 155 s each on one H200.", "rev-vdW-DF2 single point in our DFT code (108 atoms): 57 s on 16 vCPUs (AMD EPYC).", "rev-vdW-DF2 relaxation with a search for a lower electronic state in our DFT code, 5 runs (108 atoms): 56 to 497 s each on 16 vCPUs (AMD EPYC, Intel Xeon).", "r²SCAN+rVV10 spin–orbit single point in our DFT code (108 atoms): 15 s on one H200.", "r²SCAN+rVV10 spin–orbit single point with a search for a lower electronic state in our DFT code, 5 runs (108 atoms): 21 to 43 s each on one H200."]}